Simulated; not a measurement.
{"material": "amorphous Si₀.₆Mg₀.₄O₁.₆ on Si", "family": "amorphous insulators on silicon, germanium and other cubic channels", "design": {"channel": "Si", "host": "Si", "guest": "Mg", "share": 0.4, "nitrogen": 0}, "what": "one periodic stack of amorphous Si₀.₆Mg₀.₄O₁.₆ and Si(001), with two interfaces", "formula": "Mg20O96Si118", "method": "A stack is periodic, with two abrupt interfaces on Si(001), and has no native oxide, interlayer, hydrogen or fixed charge. The insulator has just enough extra anions to take the electrons of the faces' cut bonds. The insulator was melted and quenched between the faces by the learned potential PET-MAD, with every mass set to 25 u, under restraints that keep the channel whole, its back bonds free of anions, the anions apart and the film unpolarised. Then r²SCAN relaxed it for up to about eight steps at one k-point, with the channel's inner planes held, and lined up the two sides by the potentials at their atoms. The insulator's edges are medians over 6 cells of the glass alone, which PET-MAD quenched and r²SCAN relaxed. They are from PBE0 with 1/ε∞ of exact exchange, in one snapshot of PET-MAD's zero-point and 300 K vibrations. The channel's edges are HSE06's at r²SCAN's lattice, with the valence edge raised as spin–orbit coupling raises r²SCAN's. The code is our DFT code, but for the channel's lattice and spin–orbit shift and the glass's ε∞, which are VASP's.", "check_against_measurements": {"summary": "This method failed its check, against internal photoemission from one group on 12 channels and photoemission from seven groups on silicon. Between channels, a change in the insulator's conduction edge over the channel's valence edge was 0.68 eV off (root mean square), where 0.5 was allowed and predicting no change gives 0.70. A change of insulator was 0.69 eV off for electrons, against 0.64, and 0.87 for holes, against 0.92. Without silica, both were about twice as far off as predicting no change. Against internal photoemission, the conduction edges of insulators other than silica lay 0.5 eV too low on silicon, on average, and 0.5 eV too high on germanium. Barriers for holes were 0.7 eV too high on average, and Al₂O₃'s and HfO₂'s on silicon 0.9 to 2.3 eV too high. Nine of the alloy channels weren't compared, SiGe among them. The channel's gap, which the barrier for electrons subtracts, is unchecked, as are the density, the permittivity and the bonds.", "properties": {}}, "caveats": ["The potential feels no long-range field, and it sets where the ions near the interface end up, and so the interface's dipole. Melting eight pairs again in r²SCAN moved their mean barriers by up to 0.7 eV, and the standard errors leave that out.", "A stack has a gap if r²SCAN gives it over 0.3 eV at its one k-point. The others are averaged in, and the mean is unsound if they are the majority.", "By our own rule, a cell is partly crystallised if its cations' strongest Bragg peak is over half a perfect crystal's. Glassy ones have 0.15 to 0.4 of it, and some lie between.", "The hybrid's gaps of these glasses can miss those of real films by about 2 eV either way. Silica's is 9.9 eV against a measured 8.9 (Afanas'ev and Stesmans, 2000)."], "against_photoemission": "This very pair wasn't compared. In the check's Si₀.₆Hf₀.₄O₂ on Si, the insulator's conduction edge over the channel's valence edge is 0.28 eV above one group's measured value, and the barrier for holes is 1.22 eV above one group's measured value. In the check's SiO₂ on Si, the insulator's conduction edge over the channel's valence edge is 0.11 eV below the median of 3 series of measurements (whose values span 0.2 eV), and the barrier for holes is 1.13 eV above the median of 5 series of measurements (whose values span 0.5 eV). This design may miss by another amount.", "this_stack": {"electron_barrier_ev": 2.164, "hole_barrier_ev": 4.722, "r2scan_gap_at_one_k_point_ev": 1.287}, "mean_of_all_stacks": {"electron_barrier_ev": 2.216, "hole_barrier_ev": 4.671, "percent_with_a_gap": 100.0}, "partly_crystallised": false, "strongest_bragg_peak_of_the_cations": 0.17, "mean_atom_of_the_channel_faces": {"bonds_to_insulator_anions": 2.0, "bonds_to_insulator_cations": 0.0, "bonds_along_the_face": 0.0, "share_with_under_four_bonds": 0.0}, "largest_force_left_ev_angstrom": 0.091, "quench_ps": 13.8, "structure_from_learned_potential": {"lattice_angstrom": [[10.88, 0.0, 0.0], [0.0, 10.88, 0.0], [0.0, 0.0, 31.225]], "sites_fractional": [["Si", 0.9927, 0.0385, 0.4444], ["Si", 0.2103, 0.2399, 0.442], ["Si", 0.0083, 0.5221, 0.4328], ["Si", 0.2228, 0.7252, 0.4327], ["Si", 0.5127, 0.011, 0.4326], ["Si", 0.7146, 0.22, 0.4348], ["Si", 0.5141, 0.5292, 0.4385], ["Si", 0.7354, 0.72, 0.4346], ["Si", 0.1164, 0.3734, 0.3921], ["Si", 0.3623, 0.1295, 0.3973], ["Si", 0.1063, 0.8808, 0.3993], ["Si", 0.3749, 0.6284, 0.3904], ["Si", 0.6104, 0.3724, 0.395], ["Si", 0.8653, 0.1262, 0.3916], ["Si", 0.6222, 0.8655, 0.3921], ["Si", 0.8744, 0.6271, 0.3879], ["Si", 0.9949, 0.2485, 0.3482], ["Si", 0.2437, 0.9976, 0.3525], ["Si", 0.9999, 0.7562, 0.3484], ["Si", 0.2491, 0.4956, 0.349], ["Si", 0.4902, 0.2472, 0.3501], ["Si", 0.748, 0.9934, 0.3488], ["Si", 0.4981, 0.7503, 0.3468], ["Si", 0.7454, 0.4931, 0.3494], ["Si", 0.125, 0.125, 0.3049], ["Si", 0.375, 0.375, 0.3049], ["Si", 0.125, 0.625, 0.3049], ["Si", 0.375, 0.875, 0.3049], ["Si", 0.625, 0.125, 0.3049], ["Si", 0.875, 0.375, 0.3049], ["Si", 0.625, 0.625, 0.3049], ["Si", 0.875, 0.875, 0.3049], ["Si", 0.0, 0.0, 0.2613], ["Si", 0.25, 0.25, 0.2613], ["Si", 0.0, 0.5, 0.2613], ["Si", 0.25, 0.75, 0.2613], ["Si", 0.5, 0.0, 0.2613], ["Si", 0.75, 0.25, 0.2613], ["Si", 0.5, 0.5, 0.2613], ["Si", 0.75, 0.75, 0.2613], ["Si", 0.125, 0.375, 0.2178], ["Si", 0.375, 0.125, 0.2178], ["Si", 0.125, 0.875, 0.2178], ["Si", 0.375, 0.625, 0.2178], ["Si", 0.625, 0.375, 0.2178], ["Si", 0.875, 0.125, 0.2178], ["Si", 0.625, 0.875, 0.2178], ["Si", 0.875, 0.625, 0.2178], ["Si", 0.0, 0.25, 0.1742], ["Si", 0.25, 0.0, 0.1742], ["Si", 0.0, 0.75, 0.1742], ["Si", 0.25, 0.5, 0.1742], ["Si", 0.5, 0.25, 0.1742], ["Si", 0.75, 0.0, 0.1742], ["Si", 0.5, 0.75, 0.1742], ["Si", 0.75, 0.5, 0.1742], ["Si", 0.125, 0.125, 0.1307], ["Si", 0.375, 0.375, 0.1307], ["Si", 0.125, 0.625, 0.1307], ["Si", 0.375, 0.875, 0.1307], ["Si", 0.625, 0.125, 0.1307], ["Si", 0.875, 0.375, 0.1307], ["Si", 0.625, 0.625, 0.1307], ["Si", 0.875, 0.875, 0.1307], ["Si", 0.9988, 0.0019, 0.0859], ["Si", 0.2443, 0.2605, 0.086], ["Si", 0.0005, 0.4952, 0.085], ["Si", 0.2486, 0.755, 0.0853], ["Si", 0.4993, 0.9964, 0.0865], ["Si", 0.7521, 0.2546, 0.0877], ["Si", 0.493, 0.5029, 0.0869], ["Si", 0.7463, 0.7546, 0.0863], ["Si", 0.1281, 0.3829, 0.0349], ["Si", 0.3713, 0.1292, 0.0476], ["Si", 0.125, 0.8825, 0.0399], ["Si", 0.3683, 0.6251, 0.041], ["Si", 0.6237, 0.3792, 0.0459], ["Si", 0.8792, 0.1357, 0.0429], ["Si", 0.6241, 0.8764, 0.0391], ["Si", 0.8679, 0.6219, 0.0451], ["Si", 0.021, 0.2316, 0.9933], ["Si", 0.238, 0.0348, 0.9989], ["Si", 0.0038, 0.7339, 0.0034], ["Si", 0.2238, 0.5439, 0.9887], ["Si", 0.5183, 0.2311, 0.0068], ["Si", 0.7321, 0.0351, 0.0012], ["Si", 0.5133, 0.7246, 0.9977], ["Si", 0.7203, 0.5224, 0.0005], ["O", 0.5714, 0.935, 0.9212], ["Mg", 0.6207, 0.3874, 0.6974], ["Si", 0.5546, 0.2872, 0.7935], ["Si", 0.3704, 0.8587, 0.5054], ["O", 0.5317, 0.1402, 0.7983], ["O", 0.6878, 0.3829, 0.6271], ["O", 0.9628, 0.463, 0.7693], ["Si", 0.4048, 0.554, 0.6511], ["Mg", 0.7616, 0.454, 0.4891], ["O", 0.655, 0.1961, 0.696], ["O", 0.2532, 0.1598, 0.571], ["O", 0.1752, 0.8296, 0.7003], ["O", 0.4401, 0.5183, 0.4836], ["O", 0.2082, 0.5064, 0.5449], ["Mg", 0.6488, 0.4624, 0.8763], ["Si", 0.5481, 0.8074, 0.7354], ["Mg", 0.4253, 0.8841, 0.6442], ["O", 0.0156, 0.9284, 0.9111], ["O", 0.7895, 0.8549, 0.8956], ["Mg", 0.2719, 0.1796, 0.636], ["Si", 0.2921, 0.7414, 0.7068], ["O", 0.284, 0.9502, 0.5309], ["Si", 0.1897, 0.2445, 0.8701], ["O", 0.7895, 0.4767, 0.6968], ["O", 0.0851, 0.978, 0.5751], ["O", 0.3028, 0.4882, 0.8263], ["Si", 0.8857, 0.8931, 0.9327], ["O", 0.9355, 0.7782, 0.7168], ["Si", 0.936, 0.0876, 0.7933], ["Si", 0.4733, 0.0259, 0.7733], ["O", 0.587, 0.9345, 0.7595], ["Si", 0.0485, 0.3821, 0.7382], ["O", 0.6529, 0.6631, 0.5502], ["Mg", 0.2607, 0.4973, 0.4867], ["O", 0.9528, 0.0043, 0.8356], ["Si", 0.0733, 0.1226, 0.7182], ["Mg", 0.6472, 0.0469, 0.5969], ["O", 0.6204, 0.1311, 0.9885], ["O", 0.3426, 0.7241, 0.844], ["O", 0.1402, 0.5696, 0.6253], ["O", 0.6199, 0.834, 0.8407], ["O", 0.7867, 0.6087, 0.6272], ["O", 0.0148, 0.0073, 0.6915], ["O", 0.6189, 0.5879, 0.8377], ["Mg", 0.8682, 0.6048, 0.7417], ["O", 0.6505, 0.3396, 0.7597], ["O", 0.1067, 0.6393, 0.9849], ["Si", 0.6635, 0.9202, 0.8802], ["O", 0.9282, 0.4859, 0.4732], ["O", 0.7714, 0.2761, 0.4785], ["O", 0.3063, 0.4563, 0.6747], ["Si", 0.032, 0.8565, 0.6881], ["O", 0.2957, 0.9801, 0.619], ["Si", 0.4268, 0.9084, 0.9319], ["Mg", 0.781, 0.2105, 0.7444], ["O", 0.0024, 0.2996, 0.5483], ["Mg", 0.8253, 0.658, 0.5692], ["O", 0.1884, 0.3555, 0.7603], ["Si", 0.6818, 0.335, 0.5765], ["Si", 0.2836, 0.3607, 0.8027], ["O", 0.0127, 0.8235, 0.6377], ["O", 0.4933, 0.1893, 0.8986], ["Mg", 0.8156, 0.9002, 0.5169], ["O", 0.1654, 0.8937, 0.8422], ["O", 0.446, 0.3045, 0.9693], ["O", 0.5571, 0.792, 0.6149], ["Mg", 0.9385, 0.375, 0.8296], ["O", 0.1285, 0.1285, 0.9807], ["O", 0.7302, 0.1924, 0.5719], ["O", 0.198, 0.1702, 0.6962], ["O", 0.5718, 0.3763, 0.5475], ["O", 0.8352, 0.0344, 0.7594], ["O", 0.7736, 0.4536, 0.9578], ["Si", 0.0317, 0.8436, 0.5871], ["O", 0.7701, 0.7166, 0.7829], ["O", 0.2867, 0.2333, 0.829], ["O", 0.5327, 0.5445, 0.678], ["O", 0.4764, 0.4344, 0.8976], ["O", 0.238, 0.3185, 0.4849], ["O", 0.2754, 0.2871, 0.9099], ["Mg", 0.8721, 0.1916, 0.5222], ["O", 0.9829, 0.2506, 0.7211], ["O", 0.6623, 0.7836, 0.7044], ["O", 0.9137, 0.034, 0.4897], ["O", 0.5315, 0.7076, 0.7741], ["Mg", 0.3739, 0.6254, 0.7945], ["O", 0.0954, 0.3441, 0.8532], ["O", 0.2843, 0.6459, 0.7437], ["O", 0.9018, 0.8195, 0.5636], ["Si", 0.1286, 0.5955, 0.5747], ["O", 0.3412, 0.9923, 0.9629], ["Si", 0.2321, 0.0153, 0.5739], ["O", 0.8412, 0.4222, 0.8805], ["O", 0.8158, 0.0021, 0.9587], ["Mg", 0.3399, 0.5587, 0.8855], ["O", 0.7225, 0.2522, 0.9152], ["Si", 0.3127, 0.8684, 0.8421], ["Si", 0.9384, 0.411, 0.5723], ["Mg", 0.1882, 0.3136, 0.553], ["Mg", 0.499, 0.5385, 0.5472], ["O", 0.3628, 0.9254, 0.8862], ["Mg", 0.7963, 0.8662, 0.745], ["Si", 0.8333, 0.3509, 0.9258], ["O", 0.9831, 0.5534, 0.5629], ["O", 0.8834, 0.2244, 0.8014], ["Si", 0.6306, 0.1932, 0.8798], ["O", 0.42, 0.54, 0.6013], ["O", 0.4191, 0.3432, 0.7747], ["O", 0.4572, 0.9364, 0.4735], ["O", 0.4309, 0.242, 0.667], ["O", 0.798, 0.7795, 0.475], ["O", 0.0725, 0.085, 0.7688], ["O", 0.6184, 0.1092, 0.4487], ["Si", 0.4204, 0.3102, 0.9184], ["O", 0.6513, 0.5942, 0.4523], ["O", 0.4373, 0.7734, 0.9548], ["Si", 0.1675, 0.4458, 0.6525], ["O", 0.62, 0.3036, 0.8414], ["O", 0.6192, 0.624, 0.9823], ["O", 0.0769, 0.4536, 0.6939], ["O", 0.3386, 0.6915, 0.6596], ["O", 0.915, 0.7806, 0.9643], ["O", 0.6818, 0.0619, 0.8638], ["O", 0.454, 0.7779, 0.5377], ["O", 0.108, 0.1328, 0.4533], ["Si", 0.585, 0.7901, 0.5639], ["Si", 0.07, 0.9834, 0.8668], ["O", 0.5434, 0.03, 0.6477], ["O", 0.9496, 0.2841, 0.9493], ["O", 0.1381, 0.6025, 0.4493], ["O", 0.1724, 0.3313, 0.6209], ["O", 0.1346, 0.1105, 0.8796], ["O", 0.4382, 0.0882, 0.7265], ["O", 0.9219, 0.4023, 0.6239], ["Si", 0.8038, 0.4716, 0.6458], ["Mg", 0.3242, 0.2907, 0.7163], ["Si", 0.5243, 0.1355, 0.6841], ["O", 0.131, 0.742, 0.5677], ["Si", 0.6467, 0.7086, 0.8123], ["O", 0.2764, 0.5301, 0.9421], ["O", 0.7966, 0.422, 0.5532], ["O", 0.3738, 0.9461, 0.8004], ["Mg", 0.6416, 0.6793, 0.655], ["O", 0.6587, 0.918, 0.5527], ["O", 0.2878, 0.762, 0.4782], ["O", 0.4175, 0.8355, 0.711]]}, "structure_after_r2scan": {"lattice_angstrom": [[10.88, 0.0, 0.0], [0.0, 10.88, 0.0], [0.0, 0.0, 31.225]], "sites_fractional": [["Si", 0.002, 0.0344, 0.4423], ["Si", 0.2189, 0.2339, 0.4404], ["Si", 0.0158, 0.5229, 0.4339], ["Si", 0.2305, 0.7246, 0.4333], ["Si", 0.5221, 0.0117, 0.4327], ["Si", 0.7219, 0.2201, 0.4342], ["Si", 0.5207, 0.527, 0.4371], ["Si", 0.7421, 0.7183, 0.4344], ["Si", 0.1207, 0.3721, 0.393], ["Si", 0.3686, 0.1256, 0.3969], ["Si", 0.1113, 0.8773, 0.3992], ["Si", 0.3796, 0.6282, 0.3902], ["Si", 0.6154, 0.3711, 0.3944], ["Si", 0.8706, 0.1248, 0.3912], ["Si", 0.628, 0.8651, 0.3925], ["Si", 0.8804, 0.6253, 0.3881], ["Si", 0.9974, 0.2498, 0.3481], ["Si", 0.2459, 0.9971, 0.352], ["Si", 0.0015, 0.7561, 0.348], ["Si", 0.2505, 0.4963, 0.349], ["Si", 0.4927, 0.2469, 0.3497], ["Si", 0.7501, 0.9943, 0.3484], ["Si", 0.5009, 0.7525, 0.3468], ["Si", 0.7478, 0.4943, 0.3492], ["Si", 0.125, 0.125, 0.3049], ["Si", 0.375, 0.375, 0.3049], ["Si", 0.125, 0.625, 0.3049], ["Si", 0.375, 0.875, 0.3049], ["Si", 0.625, 0.125, 0.3049], ["Si", 0.875, 0.375, 0.3049], ["Si", 0.625, 0.625, 0.3049], ["Si", 0.875, 0.875, 0.3049], ["Si", 0.0, 0.0, 0.2613], ["Si", 0.25, 0.25, 0.2613], ["Si", 0.0, 0.5, 0.2613], ["Si", 0.25, 0.75, 0.2613], ["Si", 0.5, 0.0, 0.2613], ["Si", 0.75, 0.25, 0.2613], ["Si", 0.5, 0.5, 0.2613], ["Si", 0.75, 0.75, 0.2613], ["Si", 0.125, 0.375, 0.2178], ["Si", 0.375, 0.125, 0.2178], ["Si", 0.125, 0.875, 0.2178], ["Si", 0.375, 0.625, 0.2178], ["Si", 0.625, 0.375, 0.2178], ["Si", 0.875, 0.125, 0.2178], ["Si", 0.625, 0.875, 0.2178], ["Si", 0.875, 0.625, 0.2178], ["Si", 0.0, 0.25, 0.1742], ["Si", 0.25, 0.0, 0.1742], ["Si", 0.0, 0.75, 0.1742], ["Si", 0.25, 0.5, 0.1742], ["Si", 0.5, 0.25, 0.1742], ["Si", 0.75, 0.0, 0.1742], ["Si", 0.5, 0.75, 0.1742], ["Si", 0.75, 0.5, 0.1742], ["Si", 0.125, 0.125, 0.1307], ["Si", 0.375, 0.375, 0.1307], ["Si", 0.125, 0.625, 0.1307], ["Si", 0.375, 0.875, 0.1307], ["Si", 0.625, 0.125, 0.1307], ["Si", 0.875, 0.375, 0.1307], ["Si", 0.625, 0.625, 0.1307], ["Si", 0.875, 0.875, 0.1307], ["Si", 0.0031, 0.9986, 0.0862], ["Si", 0.2479, 0.257, 0.0862], ["Si", 0.0037, 0.4926, 0.0853], ["Si", 0.2519, 0.7523, 0.0856], ["Si", 0.5031, 0.9933, 0.0869], ["Si", 0.7558, 0.2517, 0.0881], ["Si", 0.4966, 0.5, 0.0873], ["Si", 0.75, 0.7507, 0.0866], ["Si", 0.134, 0.3806, 0.0356], ["Si", 0.3777, 0.1271, 0.048], ["Si", 0.131, 0.8802, 0.04], ["Si", 0.3738, 0.6232, 0.0418], ["Si", 0.629, 0.3771, 0.0465], ["Si", 0.885, 0.1329, 0.0439], ["Si", 0.6296, 0.8736, 0.0395], ["Si", 0.8731, 0.6194, 0.0451], ["Si", 0.029, 0.2278, 0.9955], ["Si", 0.2469, 0.0313, 0.9995], ["Si", 0.0132, 0.7291, 0.0042], ["Si", 0.2334, 0.5388, 0.9904], ["Si", 0.5276, 0.2266, 0.0077], ["Si", 0.7414, 0.03, 0.0023], ["Si", 0.52, 0.7216, 0.9991], ["Si", 0.7267, 0.5182, 0.0009], ["O", 0.5842, 0.9268, 0.9219], ["Mg", 0.6427, 0.3743, 0.6949], ["Si", 0.5746, 0.274, 0.7921], ["Si", 0.393, 0.8493, 0.505], ["O", 0.5527, 0.1269, 0.7963], ["O", 0.7091, 0.3732, 0.6258], ["O", 0.982, 0.4548, 0.7683], ["Si", 0.4255, 0.5415, 0.6497], ["Mg", 0.7705, 0.4533, 0.4881], ["O", 0.6797, 0.1832, 0.6951], ["O", 0.2771, 0.149, 0.5716], ["O", 0.1984, 0.8167, 0.7005], ["O", 0.4492, 0.5106, 0.4826], ["O", 0.2316, 0.4944, 0.5442], ["Mg", 0.664, 0.4529, 0.8768], ["Si", 0.5716, 0.7911, 0.7344], ["Mg", 0.4474, 0.8747, 0.6434], ["O", 0.0287, 0.926, 0.9116], ["O", 0.8033, 0.8496, 0.8963], ["Mg", 0.2945, 0.1697, 0.6369], ["Si", 0.3148, 0.7275, 0.7061], ["O", 0.3234, 0.9322, 0.5388], ["Si", 0.2041, 0.2401, 0.87], ["O", 0.8117, 0.4632, 0.6955], ["O", 0.1105, 0.9662, 0.5748], ["O", 0.3251, 0.4783, 0.8262], ["Si", 0.8989, 0.889, 0.9333], ["O", 0.9583, 0.7707, 0.7163], ["Si", 0.9565, 0.0804, 0.7927], ["Si", 0.4967, 0.0107, 0.7714], ["O", 0.611, 0.918, 0.759], ["Si", 0.0691, 0.3742, 0.7376], ["O", 0.6767, 0.6476, 0.5506], ["Mg", 0.2709, 0.4866, 0.4843], ["O", 0.9705, 0.9991, 0.8355], ["Si", 0.0982, 0.1143, 0.7185], ["Mg", 0.664, 0.0399, 0.5931], ["O", 0.6297, 0.1265, 0.9894], ["O", 0.3572, 0.7171, 0.8442], ["O", 0.1626, 0.5581, 0.6246], ["O", 0.6357, 0.8243, 0.8411], ["O", 0.8118, 0.5982, 0.6265], ["O", 0.0417, 0.998, 0.6918], ["O", 0.6444, 0.5797, 0.8382], ["Mg", 0.8892, 0.5978, 0.7401], ["O", 0.6702, 0.328, 0.7586], ["O", 0.1157, 0.6336, 0.9863], ["Si", 0.6763, 0.912, 0.8808], ["O", 0.9377, 0.4908, 0.4755], ["O", 0.7841, 0.2759, 0.4774], ["O", 0.3271, 0.4444, 0.6739], ["Si", 0.0567, 0.8472, 0.6875], ["O", 0.3127, 0.9763, 0.6236], ["Si", 0.438, 0.9047, 0.9325], ["Mg", 0.8039, 0.2023, 0.7429], ["O", 0.0229, 0.2878, 0.5469], ["Mg", 0.8496, 0.6459, 0.5674], ["O", 0.2086, 0.349, 0.76], ["Si", 0.7021, 0.3279, 0.5746], ["Si", 0.3048, 0.3522, 0.8017], ["O", 0.0366, 0.8154, 0.6372], ["O", 0.5062, 0.1825, 0.8989], ["Mg", 0.8362, 0.8919, 0.5163], ["O", 0.1826, 0.8893, 0.8426], ["O", 0.457, 0.2982, 0.9695], ["O", 0.5725, 0.7784, 0.6124], ["Mg", 0.9526, 0.3689, 0.8294], ["O", 0.1366, 0.1254, 0.9819], ["O", 0.7484, 0.185, 0.5699], ["O", 0.2238, 0.1631, 0.6977], ["O", 0.5917, 0.3708, 0.546], ["O", 0.8572, 0.0261, 0.7586], ["O", 0.7781, 0.4481, 0.9577], ["Si", 0.0554, 0.8321, 0.5862], ["O", 0.7915, 0.7107, 0.783], ["O", 0.3009, 0.2272, 0.8291], ["O", 0.5536, 0.5322, 0.6765], ["O", 0.4919, 0.4282, 0.8982], ["O", 0.2518, 0.3077, 0.4842], ["O", 0.2895, 0.2847, 0.9096], ["Mg", 0.8895, 0.1878, 0.5184], ["O", 0.0065, 0.2414, 0.7207], ["O", 0.6851, 0.7664, 0.7033], ["O", 0.9261, 0.0272, 0.4885], ["O", 0.5534, 0.6945, 0.7742], ["Mg", 0.3927, 0.618, 0.795], ["O", 0.1081, 0.3388, 0.8543], ["O", 0.3072, 0.6323, 0.7432], ["O", 0.9254, 0.8091, 0.5629], ["Si", 0.1518, 0.5831, 0.5739], ["O", 0.3489, 0.9893, 0.9626], ["Si", 0.2565, 0.0051, 0.5766], ["O", 0.8549, 0.4142, 0.881], ["O", 0.8273, 0.9954, 0.9602], ["Mg", 0.3515, 0.5494, 0.8866], ["O", 0.7346, 0.2455, 0.9152], ["Si", 0.33, 0.8621, 0.8417], ["Si", 0.9597, 0.3996, 0.5709], ["Mg", 0.2098, 0.2992, 0.5504], ["Mg", 0.5123, 0.5293, 0.5447], ["O", 0.3787, 0.9201, 0.8859], ["Mg", 0.8175, 0.8581, 0.7441], ["Si", 0.844, 0.3457, 0.9267], ["O", 0.0067, 0.5415, 0.5626], ["O", 0.9034, 0.2171, 0.8004], ["Si", 0.6434, 0.1854, 0.88], ["O", 0.4389, 0.5275, 0.6001], ["O", 0.4386, 0.3298, 0.774], ["O", 0.4716, 0.9392, 0.4749], ["O", 0.4564, 0.2332, 0.6676], ["O", 0.8065, 0.7699, 0.4761], ["O", 0.0942, 0.0777, 0.7692], ["O", 0.6252, 0.1115, 0.4496], ["Si", 0.4345, 0.3041, 0.9186], ["O", 0.6558, 0.5939, 0.4517], ["O", 0.4448, 0.7705, 0.956], ["Si", 0.1877, 0.4343, 0.6516], ["O", 0.6336, 0.2931, 0.8408], ["O", 0.6252, 0.6203, 0.9836], ["O", 0.0984, 0.445, 0.6933], ["O", 0.3594, 0.6781, 0.6589], ["O", 0.9282, 0.7748, 0.9641], ["O", 0.6937, 0.0537, 0.8643], ["O", 0.4828, 0.7582, 0.5319], ["O", 0.1148, 0.13, 0.4536], ["Si", 0.607, 0.7753, 0.5617], ["Si", 0.0863, 0.9787, 0.8673], ["O", 0.5661, 0.0204, 0.6453], ["O", 0.9582, 0.2801, 0.9514], ["O", 0.1472, 0.6016, 0.4507], ["O", 0.1923, 0.318, 0.6211], ["O", 0.1514, 0.1054, 0.8803], ["O", 0.4646, 0.0688, 0.7242], ["O", 0.9438, 0.3895, 0.6226], ["Si", 0.8265, 0.4602, 0.6443], ["Mg", 0.3466, 0.289, 0.7149], ["Si", 0.5489, 0.1234, 0.6828], ["O", 0.1546, 0.7299, 0.5679], ["Si", 0.6683, 0.7005, 0.8124], ["O", 0.2884, 0.5256, 0.9437], ["O", 0.8178, 0.4135, 0.5524], ["O", 0.3952, 0.9351, 0.7997], ["Mg", 0.6622, 0.6668, 0.6521], ["O", 0.68, 0.9047, 0.5521], ["O", 0.297, 0.7664, 0.4782], ["O", 0.441, 0.8199, 0.7106]]}, "definitions": "The barrier for holes is the channel's valence edge less the insulator's, and that for electrons is the insulator's conduction edge less the channel's. By our own rule, the glass's valence edge passes over one filled level for every 20 anions, which in oxides usually puts it 0.2 to 0.7 eV under the highest, and with nitrogen can put it further. Its conduction edge passes over up to as many empty levels that are spread over fewer than ten atoms.", "run_times": ["r²SCAN and HSE06 on the channel's crystal in our DFT code (8 atoms): 26 s on 16 vCPUs (Intel Xeon).", "melt, quench and vibrations of the glass with PET-MAD, 6 runs (117 atoms): 1,470 to 2,475 s each on 4 vCPUs (AMD EPYC, Intel Xeon).", "r²SCAN relaxation of the glass in our DFT code, 6 runs (117 atoms): 83 to 596 s each on 16 vCPUs (AMD EPYC, Intel Xeon).", "levels of the glass in our DFT code, once with HSE06 and twice with dielectric-dependent PBE0, 6 runs (117 atoms): 192 to 571 s each on 16 vCPUs (AMD EPYC, Intel Xeon).", "melt and quench of the insulator on the channel with PET-MAD, 10 runs (234 atoms): 640 to 1,475 s each on 16 vCPUs (AMD EPYC, Intel Xeon).", "r²SCAN relaxation of the stack in our DFT code, 10 runs (234 atoms): 103 to 280 s each on 16 vCPUs (AMD EPYC, Intel Xeon)."]}